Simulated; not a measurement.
{"formula": "Cu3Ag5", "space_group": "P4mm", "property": "plasma frequency and Fermi velocity", "method": {"name": "r²SCAN", "program": "The DFT code and BoltzTraP2 26.3.1", "known_error": "In our tests on 28 metals, its plasma frequencies missed the measured ones by 13% in the median and were mostly too high, most of all in the magnets Fe and FeSn, at 1.7 and 2.6 times the measured."}, "notes": ["BoltzTraP2 interpolated the bands from 1056 irreducible k-points. The sums over the Fermi surface are at 300 K, without spin–orbit coupling. The plasma frequency is Drude's, unscreened. All electrons are taken to have one mean free path λ, which isn't calculated. Correlations that make electrons heavier are left out."], "values": {"plasma_frequency_eV": 8.25, "rms_fermi_velocity_1e5_m_per_s": 12.2, "resistivity_times_mean_free_path_1e-16_ohm_m2": 9.12, "lowest_plasma_frequency_eV": 8.15, "highest_plasma_frequency_eV": 8.3, "resistivity_times_mean_free_path_along_best_axis_1e-16_ohm_m2": 8.71, "resistivity_times_mean_free_path_along_worst_axis_1e-16_ohm_m2": 10.1}, "structure": {"cell": {"a": 2.859, "c": 14.78}, "sites": [["Cu", "1a", 0, 0, 0], ["Cu", "1a", 0, 0, 0.2398], ["Cu", "1b", 0.5, 0.5, 0.3345], ["Ag", "1a", 0, 0, 0.4546], ["Ag", "1a", 0, 0, 0.7384], ["Ag", "1b", 0.5, 0.5, 0.1197], ["Ag", "1b", 0.5, 0.5, 0.5967], ["Ag", "1b", 0.5, 0.5, 0.8804]], "relaxed_in": "r²SCAN", "starting_structure": "a calculated one from the Open Quantum Materials Database"}, "ground_state": {"method": "r²SCAN", "program": "dft", "energy_above_hull_meV_per_atom": 71, "magnetic_order": "none"}, "notes_on_the_results": {"notes": ["The plasma frequency is 8.30 eV in the ab plane and 8.15 along c, with a root mean square of 8.25. On their own k-mesh, these sums have 0.26 states per eV and atom at the Fermi level.", "The resistivity times λ is 8.71 × 10⁻¹⁶ Ω m² in the ab plane and 10.1 along c, with a harmonic mean of 9.12.", "The remaining notes are on the crystal's structure and ground state.", "Another structure of this formula, one from OQMD in space group P4/mmm, lies 25 meV per atom below the crystal."]}, "run_times": {"this_property": ["r²SCAN single point with band energies, 2 runs (8 atoms, 392 k-points): 30 s (bands at 77 k-points) and 54 s (bands at 180 k-points) on 4 vCPUs (Intel Xeon).", "r²SCAN single point with band energies, 6 runs (8 atoms, 392 k-points): from 13 s (bands at 320 k-points) to 39 s (bands at 429 k-points) on 16 vCPUs, summing to 2.7 min.", "BoltzTraP2, band interpolation and Boltzmann transport, 4 runs (8 atoms, 8 bands): from 13 s (429 irreducible k-points) to 32 s (1,056 irreducible k-points) on 4 vCPUs (AMD EPYC), summing to 81 s.", "Together these used 54 vCPU-minutes."]}}